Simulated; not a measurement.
{"formula": "W2O3(PO4)2", "space_group": "Pnma", "property": "point defect", "of": {"defect": "O vacancy", "site": ["O", "4c", 0.3278, 0.25, 0.5176]}, "method": {"name": "DD-RSH-CAM supercell at one k-point, with the atoms held where r²SCAN left them after a search in PBEsol, and corrected for its size", "program": "VASP 6.6.1, with our DFT code for the band gap and the permittivities, and pydefect 0.10.1 for the correction", "known_error": "Seven anion vacancies' levels were 0.2 eV from measured ones on average."}, "notes": ["VASP then ran DD-RSH-CAM on four of the defect's structures and on the perfect cell, with the atoms held. Those are the states that were stable in r²SCAN or might become so, and the hybrid hasn't tested any other charge. The valence-band top is the perfect cell's highest level, moved by r²SCAN's step from its k-point to the true top, and the gap of 5.7 eV is DD-RSH-CAM's by our DFT code. These values leave out spin–orbit coupling, which hardly changes the ground state's gap. DD-RSH-CAM's share of exact exchange falls from 100% at short range to 28% at long range, which is the inverse of the crystal's electronic permittivity, and is half way between at 0.4 Å. Where a band edge is made of d levels whose shell isn't full, DD-RSH-CAM's gap can be far too wide: by 1 to 3 eV in the monoxides from MnO to NiO (Liu et al., 2020, J. Phys.: Condens. Matter 32, 015502). In our tests it is 0.7 eV too wide in TiO₂, whose shell is empty, and in LiCoO₂, whose cobalt has no moment, it is 6.5 eV where HSE06 gives 4.2.", "Only the nearest neighbours are listed, so longer bonds may be left out.", "The remaining notes are on the crystal's structure and ground state.", "The gap in r²SCAN is typically 20 to 30% too narrow, by our tests."], "caution": "Some of these results are doubtful; see the notes after them.", "structure": {"cell": {"a": 15.841, "b": 6.256, "c": 8.019}, "sites": [["W", "4c", 0.0606, 0.25, 0.2356], ["W", "4c", 0.1975, 0.25, 0.597], ["P", "4c", 0.2449, 0.25, 0.003], ["P", "4c", 0.4153, 0.25, 0.5915], ["O", "4c", 0.1043, 0.25, 0.6985], ["O", "4c", 0.1525, 0.25, 0.0399], ["O", "4c", 0.157, 0.25, 0.376], ["O", "4c", 0.2617, 0.25, 0.8148], ["O", "4c", 0.3278, 0.25, 0.5176], ["O", "4c", 0.4813, 0.25, 0.453], ["O", "4c", 0.4881, 0.25, 0.1097], ["O", "8d", 0.0683, 0.5556, 0.206], ["O", "8d", 0.2095, 0.556, 0.5818]], "relaxed_in": "r²SCAN", "starting_structure": "a calculated one from the Materials Project"}, "values": {"host_band_gap_eV": 5.74, "stable_charges": [2, 1, 0], "further_charges_may_be_stable": true, "transition_levels": [{"charges": "+2/+1", "above_valence_band_eV": 4.34, "below_conduction_band_eV": 1.39}, {"charges": "+1/0", "above_valence_band_eV": null, "below_conduction_band_eV": null}]}, "ground_state": {"method": "r²SCAN", "program": "our DFT code", "energy_above_hull_meV_per_atom": 0, "magnetic_order": "none"}, "notes_on_the_results": {"notes": ["Charges from +2 to 0 were calculated, in a supercell of 120 atoms whose images lie 10.2 Å apart. There, at one mean-value k-point, away from Γ, VASP relaxed eight defect structures with PBEsol, and then, with r²SCAN, the best at each charge that the defect held. A relaxation stops, often at its first step in the second functional, once it is predicted to gain under 4 meV more in the first or 8 meV in the second, and that gain is counted. One that runs out of steps may have up to 50 meV left. The size correction (after Kumagai and Oba) uses a static permittivity of 11.0 to 12.2 by axis. Of three sites it is on the one that is lowest at a charge of +2, by 1.07 and 2.48 eV in PBEsol. Its other charges were started only there, and on another site its levels may differ. Of the nine sites that O has, only three were calculated.", "A carrier that is widely spread in r²SCAN isn't shown to be localised in the hybrid. In so small a cell its exchange with itself and the size correction then make its level too deep, so that isn't settled.", "As the Fermi level rises through the gap, the defect's charge goes from +2 to +1, then 0. (+2/+1) lies 4.34 eV above the valence-band top and 1.39 eV below the conduction-band bottom. (+1/0) isn't settled, and came out 5.57 eV above the valence-band top and 0.16 eV below the conduction-band bottom. No negative state was found to be stable in the gap.", "Counting from the valence-band top, the study from r²SCAN's energies, in HSE06's gap of 4.0 eV, has (+2/+1) at 3.11 eV; (+1/0) not settled. That puts (+2/+1) 0.85 eV below HSE06's conduction-band bottom. That study's energy at a charge of +1 isn't plain r²SCAN's, whose self-interaction tends to spread a carrier. The trapped electron's energy is taken from its orbital, as calculated in the same structure without that carrier.", "At a charge of +2, one P atom nearby moves 1.6 Å away from the site, and then has 4 O at 1.51 to 1.59 Å. At a charge of +1, with one unpaired electron and 61% of the atoms' spin on one W, one P atom nearby moves 1.6 Å away from the site, and then has 4 O at 1.51 to 1.58 Å. At a charge of 0, its nearest P (at first 1.51 Å away) moves about 0.2 Å inwards.", "At a charge of +1, DD-RSH-CAM leaves a force of 2.4 eV/Å, net of any in the perfect cell, on an atom, so that state might gain up to some tenths of an eV by relaxing. With self-interaction taken out, the study in r²SCAN traps an electron 0.85 eV from the conduction-band bottom, at a charge of +1. Methods can differ by half an eV or more on such a carrier, even on one structure.", "No run was made at a negative charge, since the search stops where PBEsol shows no level of the defect's own for more electrons, so such a state isn't ruled out."]}, "run_times": {"this_property": ["Our DFT code, r²SCAN DFPT permittivity and Born charges with their ground state (60 atoms, 12 k-points, further k-points of its own for the field's response): 78 s on 16 vCPUs (AMD EPYC).", "Our DFT code, RPA@r²SCAN dielectric matrix at one q-point with its ground state (60 atoms, 2 k-points, 3,315 empty bands, 100 eV screening cutoff): 6.2 min on 16 vCPUs (AMD EPYC).", "Our DFT code, DD-RSH-CAM single point (60 atoms, 8 k-points): 3.9 min on 32 vCPUs (AMD EPYC).", "Our DFT code, DD-RSH-CAM's screened stand-in single point with band energies (60 atoms, 8 k-points, bands at 2 k-points): 4.7 min on 32 vCPUs (AMD EPYC).", "Our DFT code, r²SCAN single point (60 atoms, 12 k-points): 30 s on 4 vCPUs (AMD EPYC).", "Our DFT code, HSE06 single point with band energies (60 atoms, 8 k-points, bands at 2 k-points): 3.2 min on 32 vCPUs (AMD EPYC).", "Our DFT code, r²SCAN single point with band energies (60 atoms, 30 k-points, bands at 4 k-points): 20 s on 16 vCPUs (AMD EPYC).", "Our DFT code, r²SCAN DFPT Γ-point phonons, permittivity and Born charges with their ground state (60 atoms, 12 k-points, further k-points of its own for the field's response): 6.3 min on 16 vCPUs (AMD EPYC).", "pydefect, finite-size charge corrections, 14 runs: 2 to 8 s each on 4 vCPUs, summing to 44 s.", "Its runs, timed or not, include those on the perfect crystal, and the semilocal search for the defect's structures."]}}